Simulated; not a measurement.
{"formula": "Hf5VSi4", "space_group": "P4/m", "property": "Bader charges", "method": {"name": "r²SCAN, with Bader's analysis of the density", "program": "our DFT code", "known_error": "In our tests on over 100 crystals, our DFT code's and VASP's mean charges of an element differed by 0.01 e in the median, and by about 0.3 e at most, in perchlorates, where our DFT code's match a calculation with all the electrons."}, "notes": ["Sites are numbered by element in the order of the structure's list, and are given only where an element's atoms differ by 0.05 e or more.", "A Bader charge is not an oxidation state: in a salt it's usually smaller, and in an alloy it also counts how the atoms share the space.", "Our own script averages the atoms' charges, and gives any maximum of the density on a bond between two like atoms of a non-metal or metalloid to those atoms.", "Electrons between the atoms, as in an electride, count as an atom's unless the density has a maximum there.", "The values leave out spin–orbit coupling.", "The remaining notes are on the crystal's structure and ground state.", "r²SCAN can give a metal moments that are too large, or that the real one lacks, and can choose the wrong order."], "values": {"mean_charges_e": {"Hf": 1.23, "V": 0.52, "Si": -1.67}, "charges_of_unlike_sites_e": {"Hf1": 1.0, "Hf2": 1.29}, "mean_basin_volumes_Å3": {"Hf": 15.3, "V": 14.6, "Si": 20.4}}, "structure": {"cell": {"a": 6.828, "c": 3.704}, "sites": [["Hf", "1a", 0, 0, 0], ["Hf", "4k", 0.1783, 0.3305, 0.5], ["V", "1c", 0.5, 0.5, 0], ["Si", "4j", 0.1282, 0.6232, 0]], "relaxed_in": "r²SCAN", "starting_structure": "a calculated one, made by putting other elements into a structure from the Materials Project or the Crystallography Open Database and relaxing it with the learned potential PET-OMat"}, "ground_state": {"method": "r²SCAN", "program": "our DFT code", "energy_above_hull_meV_per_atom": 30, "magnetic_order": "antiferromagnetic"}, "run_times": {"this_property": ["Our DFT code, r²SCAN single point with Bader charges (20 atoms, 256 k-points, spin-polarised): 61 s on 16 vCPUs (AMD EPYC)."]}}